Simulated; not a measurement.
{"formula": "Na2Se2", "space_group": "P-62m", "property": "spin–orbit splittings at the band edges", "method": {"name": "r²SCAN with spin–orbit coupling", "program": "dft", "known_error": "In our tests on 11 semiconductors with no atom heavier than tellurium, r²SCAN's split-off energies were typically 5% under the measured ones (in Carrier and Wei, arXiv:cond-mat/0403409), while its gaps are usually too narrow, and its spin splittings have had only one test against measurement (Sakano et al., arXiv:1205.3005)."}, "notes": ["The bands, and so the gap, were made self-consistent with spin–orbit coupling, with no atom moved."], "caution": "The crystal's structure or ground state is in some doubt; see the notes after the results.", "values": {"r²SCAN_gap_without_the_coupling_eV": 0.24, "r²SCAN_gap_with_the_coupling_eV": 0.11, "valence_top_at": "Γ", "conduction_bottom_at": "A", "valence_spin_splitting_meV": 0, "valence_spin_splitting_coefficient_α_eV_Å": "under 0.05", "conduction_spin_splitting_meV": 0, "conduction_spin_splitting_coefficient_α_eV_Å": "under 0.05"}, "structure": {"cell": {"a": 7.905, "c": 5.626}, "sites": [["Na", "3f", 0.318, 0, 0], ["Na", "3g", 0.6516, 0, 0.5], ["Se", "2e", 0, 0, 0.285], ["Se", "4h", "1/3", "2/3", 0.2165]], "relaxed_in": "r²SCAN+rVV10", "starting_structure": "a guess, made by putting other elements into another crystal's structure, and relaxing or resizing it with learned potentials"}, "ground_state": {"method": "r²SCAN+rVV10", "program": "dft", "energy_above_hull_meV_per_atom": 20, "magnetic_order": "none"}, "notes_on_the_results": {"notes": ["Without the coupling, the conduction edge at A has three levels within 284 meV. With it, the second pair of levels there lies 180 meV higher than the first, and the third 280 meV higher. The closest fit to one threefold level has a split-off energy of under 1 meV. That doesn't count as a value, since unrelated levels can fit so small an energy by chance.", "Without the coupling, the valence edge isn't a threefold level that lies clear of the other bands, so it gets no split-off energy.", "Spins at the valence edge: the band's two branches lie within 1 meV of each other. Near Γ they have no splitting that is linear in k, or one with a coefficient under 0.05 eV Å.", "Spins at the conduction edge: the band's two branches lie within 1 meV of each other. Near A they have no splitting that is linear in k, or one with a coefficient under 0.05 eV Å.", "The remaining notes are on the crystal's structure and ground state.", "The crystal lies 20 meV per atom above another structure of this formula, one from the Materials Project in space group P6_3/mmc.", "In r²SCAN+rVV10, a gap as narrow as this crystal's is often half the real one, or less."]}, "run_times": {"this_property": ["r²SCAN single point, 2 runs (12 atoms): 19 s (36 k-points) and 20 s (175 k-points) on 4 vCPUs (Intel Xeon).", "r²SCAN single point with band energies (12 atoms, 96 k-points, bands at 69 k-points): 23 s on 16 vCPUs (Intel Xeon).", "r²SCAN single point with band energies (12 atoms, 96 k-points, bands at 6 k-points): 17 s on 4 vCPUs (Intel Xeon).", "r²SCAN+SOC single point with band energies (12 atoms, 80 k-points, with a search for the band edges over many further k-points): 44 s on 16 vCPUs (Intel Xeon).", "Together these used 22 vCPU-minutes."]}}